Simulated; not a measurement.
{"formula": "PTe2O7", "space_group": "Pca2_1", "property": "magnetic ground state among collinear orders", "method": {"name": "r²SCAN", "program": "dft", "known_error": "On insulators without a U in our tests, it told rightly whether a magnet has a net moment or is an antiferromagnet in 124 of 135, missed measured ordered moments by 0.4 μB on average, and gave an order to 9 of 22 that really have none. Its competing phases and elements may have used any of our builds. Put on one zero, their energies agreed within 0.13 meV per atom in nine of ten, but about one magnetic run in fifty ended in another state."}, "notes": ["The moments are spins alone, and a site's is that within a sphere whose radius is about 0.4 of its atom's shortest bond.", "A label such as Te1 counts that element's sites, in the structure's order.", "The values leave out spin–orbit coupling."], "caution": "Some of these results are doubtful; see the notes after them.", "values": {"magnetic_order": "antiferromagnetic", "kind_of_order_is_decided_in_this_method": true, "net_moment_μB_per_formula_unit": 0.0, "site_moments_μB": {"Te1": [0.08, -0.08], "O1": [0.04, -0.04], "O2": [0.12, -0.12], "O4": [0.04, -0.04], "O5": [0.12, -0.12], "O6": [0.12, -0.12]}, "list_of_orders": [{"order": "the ground state's order (spins opposed in all of the O6–O6 pairs at 4.50 Å)", "energy_meV_per_magnetic_atom": -5.2}, {"order": "parallel spins", "energy_meV_per_magnetic_atom": 0}, {"order": "no moments", "energy_meV_per_magnetic_atom": 16.9}]}, "structure": {"cell": {"a": 9.124, "b": 7.121, "c": 8.548}, "sites": [["P", "4a", 0.0605, 0.0402, 0], ["Te", "4a", 0.1518, 0.2771, 0.3081], ["Te", "4a", 0.1938, 0.6414, 0.6065], ["O", "4a", 0.0014, 0.5955, 0.6821], ["O", "4a", 0.0623, 0.835, 0.9442], ["O", "4a", 0.0988, 0.8912, 0.5044], ["O", "4a", 0.1304, 0.0433, 0.1672], ["O", "4a", 0.1458, 0.1689, 0.887], ["O", "4a", 0.1703, 0.5453, 0.3996], ["O", "4a", 0.2208, 0.3682, 0.6516]], "relaxed_in": "r²SCAN", "starting_structure": "a calculated one from the Alexandria database"}, "ground_state": {"method": "r²SCAN", "program": "dft", "energy_above_hull_meV_per_atom": 100}, "notes_on_the_results": {"notes": ["By their coarse meshes of k-points, the list's energies can be several meV off.", "Spins are parallel out to 3.53 Å, and opposed in all of the O5–Te1 pairs at 3.68 Å and in none of the O2–O5 pairs at 3.83 Å.", "This is the lowest state found from 15 collinear starts. The list's distances and energies, per magnetic atom, are from rougher runs with fewer k-points, on the structure relaxed from parallel spins. With the two compared states relaxed and with the full k-points, this state lies 5.7 meV per magnetic atom below parallel spins. In the list, the states at 0 and +16.9 are metals. The atoms that count as magnetic here are half of the Te and 3/7 of the O.", "In r²SCAN, a gap as narrow as this crystal's is often half the real one, or less.", "By the formula's charges, its Te has a partly filled s shell, so in the real crystal those ions may split into two valences, and have no moments. In our tests the lowest forms of BaBiO₃, SrBiO₃ and BiO₂ had two Bi sites and no moments."]}}